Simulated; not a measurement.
{"formula": "CsPbCl5", "space_group": "Immm", "property": "relaxed structure and formation energy", "method": {"name": "r²SCAN+rVV10", "program": "dft"}, "notes": ["A learned potential took the relaxation's first steps, and DFT finished it. No distortion of lower symmetry was looked for, except any that an order of spins or orbitals brings, so the crystal may be unstable against one.", "The values with spin–orbit coupling rest on a further run, with no atom moved. All the others leave it out. In our tests on four compounds of Pb, formation energies lay 0.12 eV per atom below measured enthalpies on average without the coupling, and 0.03 below with it.", "The hull is built from a list of measured and predicted phases of these elements, in the same method. Most of those were relaxed by a learned potential and then loosely by DFT, which in a few left the potential's cell as it was.", "Without spin–orbit coupling, which lowers free atoms of Tl, Pb, Bi and Po, the cohesive energy is too high.", "A label such as Cl1 counts that element's sites, in the structure's order.", "The formation energy is relative to bcc Cs, fcc Pb and Cl₂ molecules.", "Our list of phases has no other structure of this formula, so none was compared.", "The gap of a halide in r²SCAN+rVV10 is typically 25 to 35% too narrow, by our tests."], "structure": {"cell": {"a": 5.488, "b": 7.22, "c": 10.974}, "sites": [["Cs", "2a", 0, 0, 0], ["Pb", "2c", 0.5, 0.5, 0], ["Cl", "2d", 0.5, 0, 0.5], ["Cl", "8l", 0, 0.2462, 0.3429]], "relaxed_in": "r²SCAN+rVV10", "before_relaxation": {"source": "a calculated one from the Alexandria database", "space_group": "Immm", "cell": {"a": 5.484, "b": 7.535, "c": 12.495}, "sites": [["Cs", "2a", 0, 0, 0], ["Pb", "2c", 0.5, 0.5, 0], ["Cl", "2d", 0.5, 0, 0.5], ["Cl", "8l", 0, 0.2388, 0.3593]]}}, "values": {"formation_energy_eV_per_atom": -1.348, "energy_above_hull_meV_per_atom": 81, "cohesive_energy_eV_per_atom": 2.84, "band_gap_eV": 1.36, "gap_is_direct": false, "least_direct_gap_eV": 1.53, "density_g_per_cm3": 3.95, "volume_Å3_per_atom": 31.06, "magnetic_order": "none", "formation_energy_with_spin_orbit_eV_per_atom": -1.317, "band_gap_with_spin_orbit_eV": 1.39, "least_direct_gap_with_spin_orbit_eV": 1.55, "dimensions_of_bonding": 3, "is_polar": false, "nearest_neighbours_Å": {"Pb–Cl": 2.48, "Cs–Cl": 3.61}, "neighbours": {"Cs": "14 Cl (2 at 3.61, 8 at 3.72 and 4 at 4.16 Å)", "Pb": "6 Cl (4 at 2.48 and 2 at 2.74 Å)", "Cl1": "2 Pb at 2.74 Å (180° apart) and 2 Cs at 3.61 Å", "Cl2": "1 Pb at 2.48 Å and 3 Cs (2 at 3.72 and 1 at 4.16 Å)"}, "lowest_mixture_of_other_formulas": [{"formula": "Cs2PbCl6", "space_group": "Fm-3m", "share_of_atoms": 0.643, "formation_energy_eV_per_atom": -1.689, "structure_is_from": "the Materials Project"}, {"formula": "PbCl2", "space_group": "Pnma", "share_of_atoms": 0.214, "formation_energy_eV_per_atom": -1.464, "structure_is_from": "the Materials Project"}, {"formula": "Cl2", "space_group": "Cmce", "share_of_atoms": 0.143, "formation_energy_eV_per_atom": -0.207, "structure_is_from": "the Materials Project"}], "energy_above_that_mixture_meV_per_atom": 81}, "notes_on_the_results": {"notes": ["Through its 6 Cl, Pb shares corners with 2 Pb (Pb–Cl–Pb 180°). That count leaves out Cs.", "The crystal's strongest bonds, judged by their lengths, formed layers before its relaxation, and now form a three-dimensional network. A bond that joins them, Cs–Cl, has shortened from 4.84 to 4.16 Å.", "No moments survive from a start with parallel spins.", "The band gap is indirect, from the zone-boundary point k = (0.5, 0, 0.5) to the zone-boundary point k = (0, 0, 1). The least direct gap lies at Γ. Here k is in the reciprocal axes of the conventional cell."], "on_the_method": {"known_error": "On compounds with a large volume per atom in our tests, it missed measured formation enthalpies by 0.06 eV per atom and volumes by 1.7% on average. Its competing phases and elements may have used any of our builds. Put on one zero, their energies agreed within 0.13 meV per atom in nine of ten, but about one magnetic run in fifty ended in another state."}}, "run_times": {"relaxation_and_ground_state": ["The learned potential PET-MAD, first guess at the structure, which DFT may not use (7 atoms): 20 s on 4 vCPUs (Intel Xeon).", "r²SCAN+rVV10 single point, 2 runs (7 atoms): 8 s (45 k-points, spin-polarised) and 8 s (32 k-points) on 4 vCPUs (Intel Xeon).", "r²SCAN+rVV10 relaxation, 2 runs (7 atoms): 18 s (45 k-points, 7 steps) and 18 s (72 k-points, 4 steps) on 4 vCPUs (Intel Xeon).", "r²SCAN+rVV10 relaxation (7 atoms, 192 k-points, 2 steps): 3 s on 16 vCPUs (AMD EPYC).", "r²SCAN+rVV10 single point with band energies, 2 runs (7 atoms, 72 k-points): 11 s (bands at 27 k-points) and 15 s (bands at 55 k-points) on 4 vCPUs (Intel Xeon).", "r²SCAN+rVV10+SOC single point with band energies (7 atoms, 32 k-points, bands at 10 k-points): 3 s on 16 vCPUs (AMD EPYC).", "Together these used 8.1 vCPU-minutes."]}}